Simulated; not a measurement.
{"step": "CH3OH* → CH3O* + H*", "face": "ScSi(010)", "about": "Part of a network of reactions for the thermal atomic layer deposition of ScSi on itself. The slab was cut from the crystal at rev-vdW-DF2's lattice (a = 3.975, b = 9.870, c = 3.658 Å), and is 7.6 Å thick, with its lowest 50% of atoms held and Sc and Si outermost. In rev-vdW-DF2 it had the lowest surface energy of 26 endings of 9 low-index faces that aren't polar, each in its smallest cell, at chemical potentials midway between those of the film's equilibria with its two neighbouring solids. In rev-vdW-DF2's tests of this slab with Cl, CO and an adatom, a finer k-mesh than the energies' moved an energy of adsorption by up to 0.01 eV (0.6%), a wider cell (where the site was the same) by 0.007 eV (0.3%), and more held layers by 0.02 eV (1.1%), where the percentages are of those energies' mean size. Its low work function can bring the program's warning of density in the vacuum, but 7.5 Å more vacuum moved the energies of HN(CH₃)₂, CH₃ and Br by at most 0.001 eV (0.1% of their binding).", "method": "Plane-wave PAW DFT in our DFT code. rev-vdW-DF2 made the structures and vibrations, from starts that learned potentials proposed, and r²SCAN+rVV10, optB88-vdW and RPBE are single points on those structures. optB88-vdW is close kin to rev-vdW-DF2, so their agreement shows little, and RPBE has no dispersion, so it binds large fragments too weakly. A star marks what is adsorbed. Each fragment is alone in its cell on a clean face, where a film that grows is crowded and rough. Energies are electronic, with no zero-point energy unless they say so. The slab is Sc32Si32, with its lowest 32 atoms held, in a cell of 1.16 nm² by 25 Å, with a dipole correction. Its k-mesh is 2×2 shifted for structures and 3×3 for energies, which are extrapolated from a Gaussian smearing of 0.2 eV. Each energy had a search for lower electronic states. rev-vdW-DF2's also tested for a magnet, and the other methods have spin only where it found one. Wavenumbers are with the slab held still, so by the reduced mass the stretch of a bond to one of its atoms is too low, by up to about half where that atom is much the lighter. Reactants and products are each at their lowest found, and apart, from runs that aren't among those timed here. Free molecules and solids were relaxed in rev-vdW-DF2 too, in cells and meshes of their own, and each method has one cutoff for them and the slab. Atoms count as bonded within 1.22 times the sum of their covalent radii plus 0.1 Å, and hollows of different stacking aren't told apart.", "search": "The learned potential PET-MAD began 18 scans and 40 guesses with the bonds half made, and refined the lowest, which it also tried at 24 other places. Another learned potential climbed from 32 copies of the lowest tops. DFT tried 4 of the lowest paths, and a lower one may exist. Moves between sites and conformers are taken to be faster than the step. One calculator jumped between all these structures, which is the likely cause of any warning on its trajectory's energy.", "known_errors": ["Against 15 barriers of small molecules on Ru, Rh, Ir and NiAl, derived from measurements (three are those of functionals that match molecular beams, one of them RPBE), the mean absolute error was 0.41 eV (46% of the mean size) in rev-vdW-DF2, 0.50 (55%) in r²SCAN+rVV10, 0.35 (39%) in optB88-vdW and 0.16 (18%) in RPBE. On average rev-vdW-DF2 put the 7 from the gas 0.56 eV (77%) too low, the 5 splittings on the surface 0.29 eV (31%) too low and the 3 recombinations 0.28 eV (22%) too high. In rev-vdW-DF2, 29 differences between them of over 0.2 eV (0.87 on average) were 58% off, and 86% had the right sign. So rev-vdW-DF2 missed our pass mark (0.2 eV and 25%, with differences under 50% off and 85% right in sign). RPBE met it. Trends between faces are barely tested. No measured case had a halogen, a precursor or a large ligand, or was on Mo or a silicide.", "A random 162 steps were searched again on PET-MAD alone, about three times as hard and from another seed. In rev-vdW-DF2 its top was over 0.1 eV lower (about 14% of a typical barrier) in 24, and that much higher in 11. Only 10 of the lower ones were converged saddles that lead to the products, and those were at most 0.5 eV lower.", "As a test of the program alone, VASP made r²SCAN+rVV10 single points on the same structures for 1099 steps of smaller fragments without spin. Its barriers differed from our DFT code's by a mean 0.004 eV (0.6% of their mean size), and by at most 0.03."], "outcome": "The top is a saddle that was converged on DFT's forces, with a negative curvature along its mode. DFT relaxations from its two sides gave the structures before and after it. Those could stop at 0.05 eV/Å, so either may be a shelf and no true minimum.", "top_above_the_reactants_eV": {"rev-vdW-DF2": 0.4, "r²SCAN+rVV10": 0.43, "optB88-vdW": 0.41, "RPBE": 0.55, "range": "0.15 eV, 34% of their mean size (0.03 eV without RPBE)"}, "top_above_the_free_molecule_eV": {"rev-vdW-DF2": -0.56, "r²SCAN+rVV10": -0.59, "optB88-vdW": -0.59, "RPBE": 0.06, "range": "0.65 eV, 144% of their mean size (0.03 eV without RPBE)", "signs": "differ, but only by RPBE's"}, "reaction_energy_eV": {"rev-vdW-DF2": -1.29, "r²SCAN+rVV10": -1.33, "optB88-vdW": -1.41, "RPBE": -1.2, "range": "0.21 eV, 16% of their mean size (0.12 eV without RPBE)", "signs": "agree"}, "rates": {"about": "By transition-state theory, at kT/h over the highest in free energy of the top and the two sides, with no tunnelling, diffusion or count of equivalent paths. Where two fragments meet, a constant is per site, and is to be multiplied by both coverages. The adsorbate's atoms vibrate harmonically on a rigid slab, with imaginary modes and those under 50 cm⁻¹ raised to that, which understates the entropy of what is loosely bound.", "°C": [200, 300, 400], "forward": {"rev-vdW-DF2_zero_point_change_to_the_top_eV": -0.2, "rev-vdW-DF2_prefactor_over_the_top_at_300_°C_per_s": "1.2e+12", "log10_rate_constant_per_s": {"rev-vdW-DF2": [9.9, 10.3, 10.6], "r²SCAN+rVV10": [9.6, 10.1, 10.4], "optB88-vdW": [9.8, 10.2, 10.5], "RPBE": [8.3, 9.0, 9.5], "range": [1.6, 1.3, 1.1], "range_without_RPBE": [0.3, 0.2, 0.2]}}, "backward": {"rev-vdW-DF2_zero_point_change_to_the_top_eV": -0.03, "rev-vdW-DF2_prefactor_over_the_top_at_300_°C_per_s": "4.0e+12", "log10_rate_constant_per_s": {"rev-vdW-DF2": [-5.1, -2.0, 0.2], "r²SCAN+rVV10": [-5.9, -2.6, -0.3], "optB88-vdW": [-6.5, -3.1, -0.8], "RPBE": [-5.8, -2.6, -0.3], "range": [1.4, 1.1, 1.0], "range_without_RPBE": [1.4, 1.1, 1.0]}}, "from_the_gas": {"about": "Of an ideal gas that is trapped at every collision, and then either leaves or takes this step, on 15 sites a nm².", "collisions_per_site_and_s_at_10_Pa": [14000.0, 13000.0, 12000.0], "log10_chance_per_collision": {"rev-vdW-DF2": [0.0, 0.0, 0.0], "r²SCAN+rVV10": [0.0, 0.0, 0.0], "optB88-vdW": [0.0, 0.0, 0.0], "RPBE": [-3.0, -3.1, -3.0], "range": [3.0, 3.1, 3.0], "range_without_RPBE": [0.0, 0.0, 0.0]}}}, "in_rev-vdW-DF2": {"apart": {"CH3OH*": "O to 1 Sc", "CH3O*": "O to 2 Sc", "H*": "H to 2 Sc"}, "along_the_path": {"before": {"eV_against_the_top_on_the_structures_mesh": -0.4, "parting_O5–H6_Å": 0.99, "bonded": "O to 1 Sc"}, "top": {"eV_against_the_top_on_the_structures_mesh": 0.0, "parting_O5–H6_Å": 1.34, "bonded": "O to 1 Sc; H to 1 Sc and 1 Si"}, "after": {"eV_against_the_top_on_the_structures_mesh": -1.09, "parting_O5–H6_Å": 2.65, "bonded": "O to 1 Sc; H to 2 Sc and 1 Si"}}, "at_the_top": {"bonds_to_the_slab_Å": {"O5–Sc(s)": [2.11], "H6–Si(s)": [1.87], "H6–Sc(s)": [2.11]}, "own_bonds_Å": {"C1–H2": 1.11, "C1–H3": 1.1, "C1–H4": 1.13, "C1–O5": 1.41}, "bader_charge_e": -0.62, "bader_charges_e": {"C1": 0.5, "H2": -0.0, "H3": 0.02, "H4": -0.07, "O5": -1.1, "H6": 0.03}, "work_function_eV": {"clean": 2.93, "with_it": 2.92}, "d_band_centre_of_the_bonded_atoms_when_clean_eV": 1.38, "largest_move_of_a_slab_atom_Å": 0.11, "wavenumbers_cm-1": "1146i 63 108 163 216 283 341 737 1041 1112 1134 1170 1389 1430 1450 2675 2891 2952", "structure_Å": "C1 0.00 0.00 2.63; H2 0.97 -0.52 2.57; H3 -0.24 0.18 3.69; H4 0.10 1.02 2.16; O5 -1.02 -0.73 2.00; H6 -1.56 0.12 1.12; Sc(s) -1.08 -1.67 0.10; Si(s) -1.31 1.04 -0.49"}}, "notes": ["No barrier was sought between the gas and its adsorbed state."], "run_times": ["a search for a fragment's poses with the learned potential PET-MAD (70 atoms): 173 s on 16 vCPUs (AMD EPYC).", "a search for a step's saddles with the learned potential PET-MAD (70 atoms): 590 s on 16 vCPUs (Intel Xeon).", "rev-vdW-DF2 search for a saddle and its ends in our DFT code, with the learned potential PET-MAD choosing the steps, 2 runs (70 atoms): 458 to 737 s each on 16 vCPUs (AMD EPYC).", "rev-vdW-DF2 relaxation of a slab in our DFT code (64 atoms): 66 s on 16 vCPUs (Intel Xeon).", "rev-vdW-DF2 single point on a slab in our DFT code, with a search for lower electronic states, 3 runs (64 to 70 atoms): 26 to 242 s each on 16 vCPUs (AMD EPYC, Intel Xeon).", "r²SCAN+rVV10 single point on a slab in our DFT code, with a search for lower electronic states, 2 runs (64 to 70 atoms): 99 to 117 s each on 16 vCPUs (AMD EPYC).", "optB88-vdW single point on a slab in our DFT code, with a search for lower electronic states, 2 runs (64 to 70 atoms): 34 to 86 s each on 16 vCPUs (AMD EPYC, Intel Xeon).", "RPBE single point on a slab in our DFT code, with a search for lower electronic states, 2 runs (64 to 70 atoms): 48 to 53 s each on 16 vCPUs (Intel Xeon).", "searches for saddles and their ends with a learned potential, and not DFT (70 atoms): 23 s on one shared H100.", "rev-vdW-DF2 force constants of an adsorbate by finite differences in our DFT code (70 atoms): 756 s on 16 vCPUs (Intel Xeon)."]}